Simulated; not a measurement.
{"material": "amorphous Hf₄₀Ta₃₅Si₂₅ oxide", "nominal_atomic_percent": {"Hf": 12.6, "O": 68.5, "Si": 7.87, "Ta": 11.02}, "how_its_cells_were_made": "The learned potential PET-MAD-S 1.6 cooled 6 melts of about 100 atoms (starting temperature 4200 to 4500 K) at 93 to 99 K/ps, with its pressure corrected to DFT's, to 45% of their starting temperature, and then to 300 K in a few ps. VASP, in r²SCAN+rVV10 without spin, then relaxed each glass's atoms and volume at 0 K. Springs kept the hot anions from pairing. So fast a quench leaves more disorder than a real glass has, and the composition may really crystallise or unmix.", "cell": "Number 5 of 6. One cell's values scatter about the glass's.", "atoms_in_the_cell": {"Hf": 13, "O": 67, "Si": 8, "Ta": 10}, "structure": {"method": "A learned potential's quench, last relaxed in r²SCAN+rVV10 by our DFT code.", "cubic_cell_side_angstrom": 10.991, "positions_angstrom": {"Hf": [[0.18, 0.99, 3.76], [4.31, 3.7, 0.33], [0.48, 4.11, 3.18], [0.55, 2.98, 6.57], [9.26, 9.25, 9.17], [6.61, 10.99, 8.28], [4.09, 10.39, 0.25], [3.06, 2.61, 4.33], [5.85, 10.07, 3.46], [6.19, 1.92, 5.97], [8.78, 2.31, 8.58], [9.42, 6.57, 0.54], [8.93, 9.96, 5.59]], "O": [[4.72, 1.74, 0.77], [9.78, 2.62, 10.31], [10.19, 0.35, 1.81], [7.22, 9.04, 9.25], [4.75, 8.77, 10.4], [1.56, 1.21, 7.86], [7.24, 10.95, 6.36], [8.62, 2.65, 2.86], [8.39, 0.32, 9.11], [8.68, 4.45, 8.67], [10.65, 3.15, 4.64], [8.46, 4.75, 1.05], [4.7, 5.49, 1.21], [9.71, 9.8, 7.37], [7.82, 2.92, 5.42], [5.8, 7.18, 6.13], [2.33, 4.17, 0.39], [1.49, 10.86, 2.61], [5.78, 0.28, 10.12], [2.4, 9.36, 4.48], [10.75, 5.37, 10.38], [2.45, 6.79, 2.31], [7.91, 6.54, 10.29], [1.3, 1.68, 10.46], [6.65, 1.16, 4.05], [10.81, 3.36, 1.39], [5.3, 9.19, 7.84], [10.03, 1.95, 7.21], [1.53, 2.41, 2.93], [1.91, 9.25, 8.59], [3.89, 9.8, 2.27], [1.45, 1.45, 5.23], [6.89, 2.07, 7.93], [10.98, 5.9, 2.15], [6.39, 4.84, 7.3], [10.76, 10.55, 10.02], [6.1, 10.74, 1.5], [3.82, 3.19, 9.34], [9.83, 7.3, 8.57], [9.26, 0.83, 4.56], [2.0, 10.17, 0.18], [10.85, 9.96, 4.63], [5.0, 9.56, 5.25], [2.19, 4.63, 4.01], [7.35, 5.7, 4.41], [9.87, 8.6, 0.13], [3.39, 0.44, 9.48], [7.77, 9.65, 3.79], [0.66, 7.36, 4.22], [1.5, 6.61, 8.29], [5.05, 3.45, 5.24], [2.77, 3.11, 6.55], [3.39, 7.85, 6.82], [5.98, 8.07, 3.15], [3.76, 0.71, 3.93], [10.8, 4.9, 6.7], [8.67, 7.99, 5.37], [0.88, 8.39, 6.47], [0.81, 3.77, 8.69], [4.56, 5.93, 4.32], [8.71, 7.28, 2.3], [4.73, 1.06, 7.21], [3.97, 3.51, 2.59], [5.7, 6.77, 8.93], [6.09, 4.15, 10.26], [7.42, 1.97, 0.43], [0.54, 8.5, 1.96]], "Si": [[6.17, 1.02, 0.52], [4.84, 8.45, 6.39], [1.96, 7.99, 7.57], [0.92, 7.12, 2.65], [0.95, 8.79, 4.93], [5.75, 8.32, 9.21], [8.13, 1.92, 4.19], [2.86, 10.43, 3.36]], "Ta": [[7.69, 7.59, 3.78], [3.35, 2.03, 8.03], [10.79, 5.71, 8.39], [5.94, 5.32, 5.54], [1.52, 10.96, 9.32], [0.15, 10.03, 0.96], [0.78, 3.44, 10.58], [6.98, 5.29, 9.16], [8.91, 3.03, 1.03], [3.71, 5.43, 2.78]]}}, "density": {"method": "The volume that VASP's r²SCAN+rVV10 gave after the learned potential's quench.", "known_error": "It was 4% from the measured density (root mean square) in 45 oxide glasses and dense films.", "g_per_cm3": 6.79}, "thermal_conductivity": {"method": "Calculated by the harmonic theory of Allen and Feldman, in r²SCAN+rVV10 without spin, by our plane-wave PAW DFT code. That relaxed the cell's atoms again at its volume, to 0.003 eV/Å, and found its force constants by perturbation theory, at 500 eV and Γ. They were interpolated to 4×4×4 wavevectors, with the long-ranged forces of the Born charges. A mode's diffusivity sums its couplings to the others by the heat flux, and we gave that sum's delta function a Gaussian's standard deviation of 1.2 meV, which is four spacings of the lower half of the modes. The modes have Bose–Einstein statistics, and the structure is frozen at every temperature. Anharmonicity, the long free paths of sound waves, any electrons' heat and a film's interfaces are left out.", "known_error": "It usually reads low, and it failed its check on films. For about 55 bulk oxide glasses at room temperature, it gave a median 0.8 of the measured value, and 0.65 to 1.1 for eight in ten. About a quarter of those were measured as diffusivities, which we multiplied by our own heat capacities. For 19 oxide and nitride films the median was 0.8 too, but that range was 0.5 to 1.6, and it predicted the changes between one laboratory's films no better than assuming none. In–Zn and In–Ga–Zn oxides read 0.45 to 0.75, and no oxide of Hf or Zr could be checked. Other temperatures are nearly unchecked, and the cold values can be much lower still, as Si₃N₄'s was at 100 K.", "at_300_k_w_per_m_k": 0.648, "along_x_y_and_z_at_300_k_w_per_m_k": [0.604, 0.637, 0.704], "by_temperature_w_per_m_k": {"100 K": 0.342, "150 K": 0.457, "200 K": 0.54, "250 K": 0.602, "300 K": 0.648, "400 K": 0.709, "500 K": 0.746, "600 K": 0.768}}, "dielectric_response": {"method": "Perturbation theory in r²SCAN+rVV10 by our DFT code, on a shifted 2×2×2 mesh, with the ions' part from the harmonic modes at Γ. One soft mode can dominate that part in a cell.", "known_error": "These weren't themselves checked against measurements. In 356 oxide cells both constants were a median 2% above those of a method in VASP, whose static constant erred by about 25% against measured oxides. That one was 1.6 to 1.8 times too high for five of nine films with much La or Zr, and only 0.4 to 0.6 of the four highest measured constants, those of Nb₂O₅, SrTa₂O₆, LaLuO₃ and a bismuth borate.", "electronic_dielectric_constant": 3.62, "static_dielectric_constant": 13.1, "mean_born_charges_e": {"Hf": 4.93, "O": -2.2, "Si": 3.67, "Ta": 5.39}}, "run_times": ["r²SCAN+rVV10 relaxation, perturbation theory with a field and Allen–Feldman sums in our DFT code (98 atoms): 722 s on 16 vCPUs (AMD EPYC)."]}